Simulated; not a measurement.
{"formula": "RbAuZrS3", "space_group": "P2_1/m", "property": "orbital make-up of the electronic states", "method": {"name": "r²SCAN+rVV10, with Löwdin's projections of the states", "program": "our DFT code", "known_error": "In our tests on 61 crystals, our DFT code and VASP agreed within 0.05 eV on a centre and 1 point on a share nine times in ten, but another choice of orbitals often changes a share by 10 to 60% of itself, and typically moves a centre by 0.1 eV, or by 0.3 for an early metal's d and 0.7 for a metal's p."}, "notes": ["Our DFT code projects the states on free atoms' orbitals, made orthogonal by Löwdin's method, and our own script averages over energy, so counts and shares are approximate.", "A shell's centre is the mean energy of the middle 80% of its filled states, over all its element's atoms, and its marks are the means around their 10% and 90% points. Its count includes its share of the bonds, so a formally empty shell has one too.", "Energies are from the valence-band top, and states are counted down to −12 eV, or −17 for Rb 4p, Zr 4d and S 3p. A shell may have gaps between its marks, so its centre is a mean and needn't be a level. Weight in a distant band can pull a mark far out, and the centre too.", "The shares of the highest filled and the lowest empty state are means over any states that are degenerate with them. Those within 0.3 eV can differ, since a flatter band nearby can outweigh that state.", "The rest of the states lies in shells that aren't named, such as most elements' outer s, or in no orbital, as between the atoms. Most metals' empty p shells aren't projected on, so their neighbours' counts and shares take in part of that weight.", "These states are calculated without spin–orbit coupling, which would split Au 5d and Rb 4p."], "caution": "The crystal's structure or ground state is in some doubt; see the notes after the results.", "structure": {"cell": {"a": 8.646, "b": 3.729, "c": 9.717, "beta": 110.79}, "sites": [["Rb", "2e", 0.2221, 0.25, 0.2421], ["Au", "2e", 0.1148, 0.25, 0.543], ["Zr", "2e", 0.6808, 0.25, 0.1549], ["S", "2e", 0.1254, 0.25, 0.8586], ["S", "2e", 0.54, 0.25, 0.8709], ["S", "2e", 0.6948, 0.25, 0.4226]], "relaxed_in": "r²SCAN+rVV10", "starting_structure": "a calculated one from the Alexandria database"}, "values": {"filled_shells": {"Rb 4p": {"electrons_per_atom": 6.0, "centre_eV": -11.32, "lower_mark_eV": -11.7, "upper_mark_eV": -11.2}, "Au 5d": {"electrons_per_atom": 9.5, "centre_eV": -4.5, "lower_mark_eV": -6.3, "upper_mark_eV": -2.5}, "Zr 4d": {"electrons_per_atom": 2.6, "centre_eV": null, "lower_mark_eV": null, "upper_mark_eV": -2.0}, "S 3p": {"electrons_per_atom": 4.8, "centre_eV": -3.17, "lower_mark_eV": -5.3, "upper_mark_eV": -1.5}}, "shares_within_0.3_eV_of_the_valence_band_top_percent": {"S 3p": 52, "Zr 4d": 13, "Au 5d": 6, "the rest": 30}, "shares_within_0.3_eV_of_the_conduction_band_bottom_percent": {"S 3p": 39, "Au 5d": 26, "Zr 4d": 24, "the rest": 12}, "shares_of_the_highest_filled_state_percent": {"S 3p": 52, "Zr 4d": 9, "Au 5d": 3, "the rest": 36}, "shares_of_the_lowest_empty_state_percent": {"S 3p": 42, "Au 5d": 36, "Zr 4d": 21, "the rest": 1}}, "ground_state": {"method": "r²SCAN+rVV10", "program": "our DFT code", "energy_above_hull_meV_per_atom": 9, "magnetic_order": "none"}, "notes_on_the_results": {"notes": ["Part of Zr 4d lies far down, among the s bands, which pull its lower mark down to −10.9 eV, and can pull its centre too, which comes out at −4.20 eV, so neither is given as a value.", "The highest energy at which Rb 4p holds most of the states is −11.06 eV, and the next band begins 4.10 eV above that.", "The remaining notes are on the crystal's structure and ground state.", "At its size, the gap in r²SCAN+rVV10 is typically 20 to 40% too narrow, by our tests, and can be under half the real one."]}, "run_times": {"this_property": ["Our DFT code, r²SCAN+rVV10 single point with density of states (12 atoms, 128 k-points, 630-point k-mesh for the density of states): 48 s on 16 vCPUs (Intel Xeon)."]}}